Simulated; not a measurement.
{"formula": "La2RuIr3", "space_group": "P6_3/mmc", "property": "optical response and colour of a metal", "method": {"name": "r²SCAN", "program": "dft", "known_error": "In our tests on 21 metals, its reflectance near 633 nm missed the measured one by 4 percentage points in the median, but by 19 to 28 in copper, TiN and AuAl₂, and in an earlier test by 38 in VN."}, "notes": ["The spectrum is that of independent particles, without local fields or spin–orbit coupling. The free electrons' damping isn't calculated, but taken as 0.1 eV. The transitions between bands are smeared by 0.1 eV, and their lifetimes, which would smooth peaks and dips, are left out.", "A reflectance is a flat surface's at normal incidence, and the colour is that of its mirror reflection in daylight. They and ε are means over polarisations. The film is free-standing and has that mean ε, and the sunlight is AM1.5G. The sphere is far smaller than the wavelength, and a value for a range is a mean over photon energy.", "r²SCAN misplaces the f levels of La, so the transitions from or to them are unreliable.", "The lowest plasmon is taken as the first energy at which ε₁ rises through zero with an ε₂ under 2, or under 5 if that zero is sharp. The strongest peak of energy loss can lie far higher. Over 8 eV ε₁ often grazes zero, so the plasmon can be many eV wide, and another zero could have counted. Its energy hasn't been tested against measurement."], "values": {"unscreened_plasma_energy_of_free_electrons_eV": 3.28, "least_unscreened_plasma_energy_over_polarisations_eV": 2.46, "polarisation_of_plasmon_and_onset": "along c", "lowest_plasmon_eV": 11.8, "interband_onset_eV": null, "reflectance_percent": {"450 nm": 58, "550 nm": 60, "633 nm": 63, "650 nm": 63}, "permittivity_at_633_nm": {"ε1": -3.1, "ε2": 33}, "interband_ε2": {"0.5 eV": 34, "0.75 eV": 60, "1 eV": 67, "1.25 eV": 51, "1.5 eV": 40, "2 eV": 31, "3 eV": 21, "5 eV": 10}, "plasmonic_quality_−ε1/ε2_at_633_nm": 0.09, "colour_CIELAB": {"L*": 82, "a*": 1, "b*": 2, "C*": 2}, "sunlight_absorbed_by_an_opaque_piece_percent": 37, "daylight_through_a_10_nm_film_percent": 15, "width_of_hyperbolic_range_eV": 0.0, "absorption_of_a_small_sphere_in_water_um2_per_um3": {"400 to 700 nm": 10, "700 to 1350 nm": 3.1}, "mean_interband_ε2_from_800_to_2500_nm": 54}, "structure": {"cell": {"a": 5.454, "c": 8.843}, "sites": [["La", "4f", "1/3", "2/3", 0.069], ["Ru", "2a", 0, 0, 0], ["Ir", "6h", 0.8332, 0.6664, 0.25]], "relaxed_in": "r²SCAN", "starting_structure": "a guess, made by putting other elements into a known structure and scaling its cell"}, "ground_state": {"method": "r²SCAN", "program": "dft", "energy_above_hull_meV_per_atom": 43, "magnetic_order": "none"}, "notes_on_the_results": {"notes": ["The free electrons' plasma energy is 3.28 eV (2.5 across c and 4.5 along c). The plasmon is given for light polarised along c, where the crystal conducts best. That polarisation's ε₁ first rises through zero at 0.62 eV, but with an ε₂ of 46 that is too damped to count as a plasmon. The lowest zero that is sharp, or has little loss, is the plasmon at 11.80 eV.", "Up to 8 eV, the mean ε₂ of the transitions between bands has a local peak of 71 at 0.9 eV. For light polarised along c, the ε₂ of the transitions between bands is already over 1 at 0.3 eV, the lowest energy that is looked at, so no onset is given. A clear window, in which it stays under 1 just above the plasmon, is looked for only where the plasmon lies under 5 eV.", "At 633 nm, depending on the polarisation, it reflects 62% across c and 65% along c, a contrast of 3 points.", "The absorption of a small sphere of it in water has no strong, clear peak between 0.5 and 5 eV, but rises to 53 μm² per μm³ by 5 eV. The sphere's plasmon needs ε₁ near −3.5 and a small ε₂.", "From 3.53 eV to 3.79 eV, ε₁ is negative for one polarisation and positive for another, and that is the widest of several such stretches. But to count as hyperbolic it has to be larger in size than ε₂ in both, and no such range is 0.05 eV wide. Within that stretch it comes nearest at 3.68 eV, where ε is −5.5 + 16i across c and 0.89 + 14i along c."]}, "run_times": {"this_property": ["r²SCAN single point with independent-particle optics (12 atoms, 320 k-points, 245 bands, k·p interpolation between the k-points): 2.7 min on 4 vCPUs (AMD EPYC)."]}}